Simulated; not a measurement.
{"formula": "TaV4W", "space_group": "F-43m", "property": "phonon-limited electrical resistivity", "method": {"name": "Harmonic phonons and their coupling to the electrons by linear response in r²SCAN, without spin–orbit coupling, and then the Boltzmann equation, whose result our own script scales to the converged plasma energy", "program": "dft", "known_error": "In our tests it gave 0.35 to 1.6 times the measured resistivities of 37 compounds, and typically 0.85 times."}, "notes": ["Ta and V are ordered here on sites with like surroundings, over which a real sample may mix them at random. The resistivity is the ordered model's. Scattering by disorder is left out, and can far outweigh the phonons', so the disordered alloy's may be many times higher.", "The mesh of phonons stands for a supercell 12 Å wide. The electrons' smearing of 0.4 eV, with which the phonons were calculated, can hide a weak charge-density wave. For the sums over the Fermi surface, the phonons and their coupling were interpolated onto a much denser mesh.", "The wire is a square one along an edge of the cubic cell, whose walls scatter every electron diffusely. Wires in other directions may differ: in our two tests on cubic metals, they gave up to 7% more in NiAl, and about twice as much in ReO₃.", "Spin–orbit coupling is left out, which may matter with Ta and W.", "In our tests on 20 superconductors, λ in r²SCAN was typically 1.5 times the value inferred from experiment."], "caution": "Some of these results are doubtful; see the notes after them.", "values": {"resistivity_300K_microohm_cm": 12, "resistivity_rise_300K_percent_per_K": 0.41, "resistivity_77K_microohm_cm": 1.1, "resistivity_of_8nm_wire_along_best_of_three_axes_300K_microohm_cm": 45, "current_weighted_mean_free_path_300K_nm": 21, "drude_lifetime_300K_fs": 36, "electronic_thermal_conductivity_by_wiedemann_franz_300K_W_per_m_K": 62, "plasma_energy_eV": 3.4, "root_mean_square_fermi_speed_1e6_m_per_s": 0.55, "states_of_both_spins_at_fermi_level_per_eV_per_atom": 0.21, "electron_phonon_coupling_lambda": 0.11, "transport_electron_phonon_coupling": 0.13, "phonon_energy_below_which_half_of_the_transport_coupling_lies_meV": 32, "phonon_energy_below_which_half_of_the_resistivity_at_77K_lies_meV": 16}, "structure": {"cell": {"a": 7.029}, "sites": [["Ta", "4a", 0, 0, 0], ["V", "16e", 0.625, 0.625, 0.625], ["W", "4c", 0.25, 0.25, 0.25]], "relaxed_in": "r²SCAN", "starting_structure": "a calculated one from the Open Quantum Materials Database"}, "ground_state": {"method": "r²SCAN", "program": "dft", "energy_above_hull_meV_per_atom": 0, "magnetic_order": "none"}, "notes_on_the_results": {"notes": ["The density of states is averaged over much less than 0.1 eV, and a mean over that range differs from it.", "In μΩ cm, the resistivity is 1207 times the transport coupling, λ_tr, over the square of the plasma energy in eV, times 0.89 for how fully 300 K excites the phonons, and times 1.01 for the rest: the current favours the states that scatter least, and the bands change within kT of the Fermi level. The rise with temperature and the value at 77 K are by Ziman's formula, which at 77 K lay 10 to 80% above the full Boltzmann equation in our tests.", "The mean free path isn't scaled to the converged plasma energy, and its convergence with the mesh for the Fermi surface wasn't checked. With an eighth of the points on the mesh for the Fermi surface, the resistivity comes out 1% lower, and the wire's differs by under 1%. The full mesh's density of states is within 3% of the converged one. The phonons' own mesh wasn't refined. At q = (0.5, 0.5, 0.5) in the reciprocal axes of the cell that is given, where a distortion would double the primitive cell, the phonons are merely interpolated, so an instability there could be missed."]}, "run_times": {"this_property": ["r²SCAN single point, 2 runs (6 atoms): 7 s (5×5×5 k-mesh) and 25 s (1,024 k-points) on 4 vCPUs (Intel Xeon).", "r²SCAN relaxation (6 atoms, 432 k-points, 4 steps): 17 s on 4 vCPUs (Intel Xeon).", "r²SCAN DFPT electron–phonon coupling with its ground state, Boltzmann resistivity and Eliashberg equations (6 atoms, 432 k-points, 16-point q-mesh, 8,192-point fine k- and q-mesh): 20 min on 16 vCPUs (Intel Xeon).", "Together these used 5.4 vCPU-hours."]}}